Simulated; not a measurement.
{"formula": "LiSrAl3N4", "space_group": "P-1", "property": "formation and cohesive energy", "units": {"formation energy": "eV per atom", "cohesive energy": "eV per atom"}, "notes": ["These energies are for 0 K, without zero-point motion, and without spin–orbit coupling unless their method names it.", "The starting structure is a calculated one from the Materials Project, with 36 atoms in the primitive cell.", "A method without structure_from relaxed the crystal itself. Its time sums all of its runs on this crystal, with any search of magnetic orders. A method with structure_from starts from that ground state, whose runs its time leaves out, and so does one with relaxed_again_from, which then relaxes the crystal by its own method. Runs on elements and free atoms, which many crystals share, are mostly left out too. Machines differ, so like runs' times can differ severalfold. K-points are counted before symmetry."], "calculated": {"the local density approximation": [{"method": "LDA", "program": "our DFT code", "notes": ["Its PAW files were made for PBE, and in tests two programs' LDA formation energies typically differed by 0.01 eV per atom, and by 0.02 in oxides."], "values": {"formation energy": -1.462}, "vCPU_hours": 0.44, "longest_run": "Our DFT code, LDA single point with band energies (36 atoms, 30 k-points, bands at 118 k-points): 40 s on 16 vCPUs (Intel Xeon)"}], "GGAs": [{"method": "AM05", "program": "VASP 6.6.1", "notes": ["H₂ and N₂ may have been run in smaller boxes in this functional, which moves their energies by about 4 and 3 meV per atom."], "values": {"formation energy": -1.133}}, {"method": "BLYP", "program": "our DFT code", "values": {"formation energy": -1.267}, "vCPU_hours": 0.31, "longest_run": "Our DFT code, BLYP relaxation (36 atoms, 24 k-points, 7 steps): 17 s on 16 vCPUs (AMD EPYC)"}, {"method": "PBE", "program": "VASP 6.6.1", "values": {"formation energy": -1.144}}, {"method": "PBE", "program": "our DFT code", "values": {"formation energy": -1.138}, "vCPU_hours": 0.57, "longest_run": "Our DFT code, PBE single point (36 atoms, 100 k-points): 55 s on 16 vCPUs (Intel Xeon)"}, {"method": "PBEsol", "program": "our DFT code", "values": {"formation energy": -1.243}, "vCPU_hours": 0.47, "longest_run": "Our DFT code, PBEsol single point with band energies (36 atoms, 30 k-points, bands at 67 k-points): 28 s on 16 vCPUs (Intel Xeon)"}, {"method": "PBEsol", "program": "VASP 6.6.1", "values": {"formation energy": -1.255}}, {"method": "revPBE", "program": "our DFT code", "values": {"formation energy": -1.006}, "vCPU_hours": 0.47, "longest_run": "Our DFT code, revPBE single point with band energies (36 atoms, 24 k-points, bands at 113 k-points): 45 s on 16 vCPUs (Intel Xeon)", "notes_on_the_results": {"notes": ["Its formation energy is from bcc Li (space group Im-3m), fcc Sr (space group Fm-3m, ferromagnetic in revPBE, unlike the real metal), fcc Al (space group Fm-3m) and N₂ molecules."]}}, {"method": "RPBE", "program": "our DFT code", "values": {"formation energy": -0.987}, "vCPU_hours": 0.59, "longest_run": "Our DFT code, RPBE single point with band energies (36 atoms, 24 k-points, bands at 113 k-points): 59 s on 16 vCPUs (Intel Xeon)", "notes_on_the_results": {"notes": ["Its formation energy is from bcc Li (space group Im-3m), fcc Sr (space group Fm-3m, ferromagnetic in RPBE, unlike the real metal), fcc Al (space group Fm-3m) and N₂ molecules."]}}], "GGAs with dispersion forces": [{"method": "BEEF-vdW", "program": "VASP 6.6.1", "values": {"formation energy": -1.147}}, {"method": "optB86b-vdW", "program": "VASP 6.6.1", "values": {"formation energy": -1.338}}, {"method": "optB88-vdW", "program": "VASP 6.6.1", "values": {"formation energy": -1.41}}, {"method": "PBE+D3", "program": "our DFT code", "values": {"formation energy": -1.256}, "vCPU_hours": 0.56, "longest_run": "Our DFT code, PBE+D3 single point with band energies (36 atoms, 30 k-points, bands at 67 k-points): 38 s on 16 vCPUs (Intel Xeon)"}, {"method": "rev-vdW-DF2", "program": "VASP 6.6.1", "values": {"formation energy": -1.324}}, {"method": "revPBE+D3", "program": "our DFT code", "values": {"formation energy": -1.234}, "vCPU_hours": 0.39, "longest_run": "Our DFT code, revPBE+D3 single point (36 atoms, 108 k-points): 19 s on 16 vCPUs (AMD EPYC)"}, {"method": "rVV10", "program": "VASP 6.6.1", "values": {"formation energy": -1.264}}, {"method": "vdW-DF-cx", "program": "VASP 6.6.1", "values": {"formation energy": -1.307}}, {"method": "vdW-DF2", "program": "VASP 6.6.1", "values": {"formation energy": -1.349}}, {"method": "vdW-DF3-opt2", "program": "VASP 6.6.1", "values": {"formation energy": -1.352}}], "meta-GGAs": [{"method": "LAK", "program": "VASP 6.6.1", "values": {"formation energy": -1.279}}, {"method": "MS2", "program": "VASP 6.6.1", "values": {"formation energy": -1.25}}, {"method": "r²SCAN", "program": "our DFT code", "values": {"formation energy": -1.367, "cohesive energy": 5.07}, "vCPU_hours": 0.46, "H100_GPU_hours": 0.00099, "longest_run": "Our DFT code, r²SCAN single point with band energies (36 atoms, 30 k-points, bands at 118 k-points): 2.0 min on 4 vCPUs (Intel Xeon Platinum 8488C)", "notes_on_the_results": {"notes": ["Its formation energy is from bcc Li (space group Im-3m), fcc Sr (space group Fm-3m, ferromagnetic in r²SCAN, unlike the real metal; the moments lower it by about 8 meV per atom), fcc Al (space group Fm-3m) and N₂ molecules."]}}, {"method": "r²SCAN", "program": "VASP 6.6.1", "values": {"formation energy": -1.375, "cohesive energy": 5.07}, "notes_on_the_results": {"notes": ["Its formation energy is from bcc Li (space group Im-3m), fcc Sr (space group Fm-3m, ferromagnetic in r²SCAN, unlike the real metal; the moments lower it by about 8 meV per atom), fcc Al (space group Fm-3m) and N₂ molecules."]}}, {"method": "r²SCAN", "program": "ABINIT 10.8.3", "notes": ["With this program's PAW files, the formation energies of some oxides, nitrides and fluorides lay 0.04 to 0.07 eV per atom from another program's in tests."], "values": {"formation energy": -1.355}, "notes_on_the_results": {"notes": ["Its formation energy is from bcc Li (space group Im-3m), fcc Sr (space group Fm-3m, ferromagnetic in r²SCAN, unlike the real metal; the moments lower it by about 8 meV per atom), fcc Al (space group Fm-3m) and N₂ molecules."]}}, {"method": "r²SCAN+D3", "program": "our DFT code", "values": {"formation energy": -1.426}, "vCPU_hours": 0.43, "longest_run": "Our DFT code, r²SCAN+D3 single point (36 atoms, 24 k-points, spin-polarised): 19 s on 16 vCPUs (Intel Xeon)", "notes_on_the_results": {"notes": ["Its formation energy is from bcc Li (space group Im-3m), fcc Sr (space group Fm-3m, ferromagnetic in r²SCAN+D3, unlike the real metal; the moments lower it by about 8 meV per atom), fcc Al (space group Fm-3m) and N₂ molecules."]}}, {"method": "r²SCAN+D4", "program": "our DFT code", "values": {"formation energy": -1.412}, "vCPU_hours": 0.35, "longest_run": "Our DFT code, r²SCAN+D4 relaxation (36 atoms, 24 k-points, 5 steps): 16 s on 16 vCPUs (Intel Xeon)", "notes_on_the_results": {"notes": ["Its formation energy is from bcc Li (space group Im-3m), fcc Sr (space group Fm-3m, ferromagnetic in r²SCAN+D4, unlike the real metal; the moments lower it by about 8 meV per atom), fcc Al (space group Fm-3m) and N₂ molecules."]}}, {"method": "r²SCAN+rVV10", "program": "our DFT code", "values": {"formation energy": -1.417, "cohesive energy": 5.19}, "vCPU_hours": 0.39, "longest_run": "Our DFT code, r²SCAN+rVV10 single point (36 atoms, 24 k-points, spin-polarised): 22 s on 16 vCPUs (Intel Xeon)", "notes_on_the_results": {"notes": ["Its formation energy is from bcc Li (space group Im-3m), fcc Sr (space group Fm-3m, ferromagnetic in r²SCAN+rVV10, unlike the real metal; the moments lower it by about 8 meV per atom), fcc Al (space group Fm-3m) and N₂ molecules."]}}, {"method": "SCAN", "program": "VASP 6.6.1", "values": {"formation energy": -1.396}, "notes_on_the_results": {"notes": ["Its formation energy is from bcc Li (space group Im-3m), fcc Sr (space group Fm-3m, ferromagnetic in SCAN, unlike the real metal), fcc Al (space group Fm-3m) and N₂ molecules."]}}], "hybrid functionals": [{"method": "B3LYP", "program": "our DFT code", "values": {"formation energy": -1.382}, "vCPU_hours": 0.91, "longest_run": "Our DFT code, B3LYP relaxation (36 atoms, 12 k-points, 5 steps): 53 s on 16 vCPUs (Intel Xeon)"}, {"method": "HSE06", "program": "our DFT code", "values": {"formation energy": -1.237}, "vCPU_hours": 0.84, "longest_run": "Our DFT code, HSE06 relaxation (36 atoms, 12 k-points, 4 steps): 38 s on 16 vCPUs (AMD EPYC)", "notes_on_the_results": {"notes": ["Its formation energy is from bcc Li (space group Im-3m), fcc Sr (space group Fm-3m, ferromagnetic in the lowest state that our search found in HSE06, unlike the real metal; the moments lower it by about 5 meV per atom), fcc Al (space group Fm-3m) and N₂ molecules."]}}, {"method": "HSE06", "program": "VASP 6.6.1", "values": {"formation energy": -1.24}}, {"method": "HSE06+D3", "program": "our DFT code", "values": {"formation energy": -1.377}, "vCPU_hours": 0.71, "longest_run": "Our DFT code, HSE06+D3 relaxation (36 atoms, 12 k-points, 6 steps): 35 s on 16 vCPUs (AMD EPYC)", "notes_on_the_results": {"notes": ["Its formation energy is from bcc Li (space group Im-3m), fcc Sr (space group Fm-3m, ferromagnetic in the lowest state that our search found in HSE06+D3, unlike the real metal; the moments lower it by about 5 meV per atom), fcc Al (space group Fm-3m) and N₂ molecules."]}}, {"method": "HSEsol", "program": "our DFT code", "values": {"formation energy": -1.329}, "vCPU_hours": 3.6, "longest_run": "Our DFT code, HSEsol relaxation (36 atoms, 12 k-points, 6 steps): 8.6 min on 16 vCPUs (AMD EPYC)", "notes_on_the_results": {"notes": ["Its formation energy is from bcc Li (space group Im-3m), fcc Sr (space group Fm-3m, ferromagnetic in the lowest state that our search found in HSEsol, unlike the real metal), fcc Al (space group Fm-3m) and N₂ molecules."]}}, {"method": "PBE0", "program": "our DFT code", "values": {"formation energy": -1.253}, "vCPU_hours": 1.1, "longest_run": "Our DFT code, PBE0 relaxation (36 atoms, 12 k-points, 4 steps): 74 s on 16 vCPUs (AMD EPYC)"}, {"method": "r²SCAN0", "program": "our DFT code", "values": {"formation energy": -1.403}, "vCPU_hours": 0.86, "longest_run": "Our DFT code, r²SCAN0 relaxation (36 atoms, 12 k-points, 5 steps): 38 s on 16 vCPUs (AMD EPYC)", "notes_on_the_results": {"notes": ["Its formation energy is from bcc Li (space group Im-3m), fcc Sr (space group Fm-3m, ferromagnetic in the lowest state that our search found in r²SCAN0, unlike the real metal), fcc Al (space group Fm-3m) and N₂ molecules."]}}, {"method": "r²SCANh", "program": "our DFT code", "values": {"formation energy": -1.381}, "vCPU_hours": 1.2, "longest_run": "Our DFT code, r²SCANh relaxation (36 atoms, 12 k-points, 5 steps): 80 s on 16 vCPUs (AMD EPYC)", "notes_on_the_results": {"notes": ["Its formation energy is from bcc Li (space group Im-3m), fcc Sr (space group Fm-3m, ferromagnetic in the lowest state that our search found in r²SCANh, unlike the real metal; the moments lower it by about 15 meV per atom), fcc Al (space group Fm-3m) and N₂ molecules."]}}]}, "without_a_value": [{"methods": ["revTPSS in VASP"], "why": "Our set-up doesn't run it."}, {"methods": ["r²SCAN-L in VASP"], "why": "Our set-up doesn't run it."}, {"methods": ["OFR2 in VASP"], "why": "Our set-up doesn't run it."}]}